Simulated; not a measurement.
{"formula": "ScPtP", "space_group": "Pnma", "property": "Seebeck coefficient against doping and temperature", "of": {"carriers": "electrons"}, "method": {"name": "Boltzmann equation at a constant relaxation time, on HSE06's bands with spin–orbit coupling, as our own script fitted them to its levels and r²SCAN's", "program": "The DFT code and BoltzTraP2 26.3.1", "known_error": "In our tests on five undoped semimetals at 300 K, it had the wrong sign in two, and missed the measured coefficients by 8 to 79 μV/K, while it gave another, Fe₂VAl, a false gap of about 1 eV. In later tests with the DFT code on ScAs and WSi₂, whose bands overlap by over 1 eV, it had the right signs, and missed their small coefficients by up to 7 μV/K. Our only test on a doped crystal whose bands overlap by over 0.1 eV in r²SCAN was Cu₃SbSe₄, which is really a semiconductor, and there it missed measured coefficients by up to 370 μV/K."}, "notes": ["BoltzTraP2 interpolated the bands from 644 k-points that symmetry leaves distinct, and misses further points near the edges by about 3 meV.", "Each mass is that of one parabolic band with as many electrons and the same conductivity or Seebeck coefficient. Those are of the electrons alone, and count the undoped crystal's own among them.", "The values without an axis are for grains of all orientations side by side.", "While one sign of carrier conducts, the coefficient depends on how the relaxation time changes with energy, and not on its length. The second set of values has scattering in proportion to the density of states, which in doped crystals missed measurements by more, nearly always falling short, and sometimes had the wrong sign. Among undoped semimetals it had the measured sign in CoSi, NbP, NbAs, TaAs and ScAs, but on r²SCAN's bands not in Fe₂VAl.", "Doping only moves the Fermi level in the static crystal's bands, which is crude at 10²¹ per cm³. Phonon drag and polarons are left out, and whether the crystal can be so doped or so heated isn't calculated."], "caution": "Some of these results are doubtful; see the notes after them.", "values": {"net_doping_per_cm3": [1e+18, 1e+19, 1e+20, 1e+21], "seebeck_coefficient_microvolt_per_K": {"300 K": [-7, -8, -14, -14], "600 K": [-16, -17, -28, -31], "900 K": [-22, -23, -34, -49]}, "seebeck_coefficient_with_scattering_by_density_of_states_microvolt_per_K": {"300 K": [-15, -16, -18, 8], "600 K": [-23, -24, -27, 14], "900 K": [-29, -29, -30, 11]}, "seebeck_coefficient_by_axis_microvolt_per_K": {"a": {"300 K": [-24, -24, -28, -3], "600 K": [-45, -46, -50, -13], "900 K": [-56, -56, -59, -30]}, "b": {"300 K": [2, 1, -10, -17], "600 K": [-2, -4, -20, -38], "900 K": [-9, -10, -25, -56]}, "c": {"300 K": [-3, -3, -4, -21], "600 K": [-4, -5, -13, -40], "900 K": [-6, -7, -19, -61]}}, "conductivity_over_relaxation_time_1e18_per_ohm_m_s": {"300 K": [25, 25, 26, 69], "600 K": [27, 27, 29, 65], "900 K": [31, 31, 32, 60]}, "conductivity_over_relaxation_time_by_axis_1e18_per_ohm_m_s": {"a": {"300 K": [23, 23, 26, 64], "600 K": [25, 25, 28, 60], "900 K": [28, 28, 30, 56]}, "b": {"300 K": [31, 30, 31, 90], "600 K": [34, 34, 35, 85], "900 K": [40, 40, 41, 80]}, "c": {"300 K": [21, 21, 21, 52], "600 K": [22, 22, 22, 48], "900 K": [24, 24, 25, 45]}}, "undoped_seebeck_coefficient_microvolt_per_K": {"300 K": -7, "600 K": -16, "900 K": -22}, "undoped_seebeck_coefficient_with_scattering_by_density_of_states_microvolt_per_K": {"300 K": -15, "600 K": -23, "900 K": -29}, "undoped_seebeck_coefficient_by_axis_microvolt_per_K": {"a": {"300 K": -23, "600 K": -45, "900 K": -56}, "b": {"300 K": 2, "600 K": -2, "900 K": -8}, "c": {"300 K": -3, "600 K": -4, "900 K": -6}}, "undoped_conductivity_over_relaxation_time_1e18_per_ohm_m_s": {"300 K": 25, "600 K": 27, "900 K": 31}, "undoped_conductivity_over_relaxation_time_by_axis_1e18_per_ohm_m_s": {"a": {"300 K": 23, "600 K": 25, "900 K": 28}, "b": {"300 K": 31, "600 K": 34, "900 K": 40}, "c": {"300 K": 21, "600 K": 22, "900 K": 24}}, "undoped_carriers_of_each_sign_per_cm3": {"300 K": 1.1e+20, "600 K": 1.4e+20, "900 K": 1.8e+20}, "fermi_level_above_the_conduction_band_bottom_eV": {"300 K": [0.12, 0.13, 0.16, 0.46], "600 K": [0.13, 0.13, 0.16, 0.45], "900 K": [0.13, 0.13, 0.16, 0.42]}, "conductivity_mass_in_electron_masses": {"300 K": [0.23, 0.23, 0.25, 0.41], "600 K": [0.26, 0.26, 0.28, 0.44], "900 K": [0.3, 0.3, 0.31, 0.48]}, "seebeck_mass_in_electron_masses": {"300 K": [0.52, 0.52, 0.52, 0.46], "600 K": [0.56, 0.56, 0.57, 0.54], "900 K": [0.59, 0.59, 0.6, 0.62]}, "highest_power_factor_over_relaxation_time_1e10_W_per_m_K2_s": {"300 K": 3.4, "600 K": 9.4, "900 K": 15}, "doping_at_that_power_factor_per_cm3": {"300 K": 6e+20, "600 K": 6e+20, "900 K": 7e+20}, "seebeck_coefficient_at_that_power_factor_microvolt_per_K": {"300 K": -27, "600 K": -45, "900 K": -54}, "overlap_of_these_bands_eV": 0.33}, "structure": {"cell": {"a": 6.677, "b": 3.829, "c": 7.411}, "sites": [["Sc", "4c", 0.0319, 0.25, 0.1818], ["Pt", "4c", 0.1557, 0.25, 0.5595], ["P", "4c", 0.2424, 0.25, 0.8742]], "relaxed_in": "r²SCAN", "starting_structure": "a calculated one from the Materials Project"}, "ground_state": {"method": "r²SCAN", "program": "dft", "energy_above_hull_meV_per_atom": 0, "magnetic_order": "none"}, "notes_on_the_results": {"notes": ["The bands are r²SCAN's, corrected by a fit to HSE06's own levels at 66 k-points. Near the edges the fit misses a point that is left out of it by about 17 meV, on average.", "The bands have an overlap of 0.33 eV, against an overlap of 0.27 eV in r²SCAN with spin–orbit coupling. A narrow gap or an overlap can change much with the method, and these results with it.", "Within 0.3 eV of their bottom, the conduction bands have minima at the zone-boundary point k = (0.5, 0, 0.5) (one valley, shared by 2 bands). Here k is in the reciprocal axes of the conventional cell. Valleys with a barrier of under 15 meV between them count as one.", "If the real crystal has a gap, even HSE06 may leave it too narrow or closed, since the structure was relaxed without one, which can move the bonds that set it.", "The undoped crystal's own electrons and holes change the coefficient by 10 μV/K or more up to 10²⁰ per cm³ at 300 K, up to 10²⁰ at 600 K and up to 10²⁰ at 900 K, and the second set's often at heavier doping and lower temperature too. Those values hang on the overlap, and on giving electrons and holes the same relaxation time.", "The undoped values hang on the overlap, and the coefficient above all on the assumption that electrons and holes have the same relaxation time.", "The highest power factor is sought among the dopings of 10¹⁷ to 10²¹ per cm³ that give the coefficient the carriers' own sign, and leave the Fermi level within 0.5 eV of the overlap. At 300, 600 and 900 K its coefficient is under 100 μV/K in size, so the carriers' own conduction of heat would leave a poor thermoelectric."]}, "run_times": {"this_property": ["r²SCAN+SOC single point with band energies, 12 runs (12 atoms, 270 k-points): from 22 s (bands at 12 k-points) to 46 s (bands at 85 k-points) on 16 vCPUs (AMD EPYC), summing to 7.0 min.", "Gaussian-process model of a hybrid's correction to the bands, 5 runs: 2 s each on 4 vCPUs (Intel Xeon), summing to 10 s.", "HSE06+SOC single point with band energies, 8 runs (12 atoms, 45 k-points, light settings): from 4.2 min (bands at 6 k-points) to 16 min (bands at 9 k-points) on 16 vCPUs (AMD EPYC), summing to 56 min.", "BoltzTraP2, band interpolation and Boltzmann transport (12 atoms, 9 bands, 644 irreducible k-points): 19 s on 4 vCPUs (Intel Xeon).", "BoltzTraP2, band interpolation and search for valleys (12 atoms, 9 bands, 644 irreducible k-points): 17 s on 4 vCPUs (Intel Xeon).", "Together these used 17 vCPU-hours."]}}